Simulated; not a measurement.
{"formula": "Rb", "space_group": "Im-3m", "property": "relaxed structure and formation energy", "method": {"name": "r²SCAN", "program": "dft", "known_error": "On elements in our tests, it missed measured volumes by 1.5% on average. Its competing phases and elements may have used one too. Put on one zero, their energies agreed within 0.13 meV per atom in nine of ten, but about one magnetic run in fifty ended in another state."}, "notes": ["A learned potential took the relaxation's first steps, and DFT finished it. No distortion of lower symmetry was looked for, except any that an order of spins or orbitals brings, so the crystal may be unstable against one.", "The hull is built from a list of measured and predicted phases of these elements, in the same method. Most of those were relaxed by a learned potential and then loosely by DFT, which in a few left the potential's cell as it was.", "The states at the Fermi level are averaged over about 0.1 eV.", "The formation energy is relative to bcc Rb."], "caution": "Some of these results are doubtful; see the notes after them.", "values": {"formation_energy_eV_per_atom": 0.0, "energy_above_hull_meV_per_atom": 0, "cohesive_energy_eV_per_atom": 0.75, "band_gap_eV": 0.0, "states_at_fermi_level_per_eV_per_atom": 0.84, "unenhanced_sommerfeld_coefficient_mJ_per_K2_per_mol_of_atoms": 1.98, "density_g_per_cm3": 1.5, "volume_Å3_per_atom": 94.78, "magnetic_order": "none", "dimensions_of_bonding": 3, "is_polar": false, "nearest_neighbours_Å": {"Rb–Rb": 4.97}, "neighbours": {"Rb": "8 Rb at 4.97 Å [cube]"}}, "measured": ["Measured at 77 K: a = 5.609 Å (Kelly and Pearson, Canadian Journal of Physics, 1955; COD 9012877). The relaxed volume is 7.4% larger.", "The measured cohesive energy is 0.86 eV per atom, with the zero-point energy taken out (quoted by Jana and Śmiga, arXiv:2611.38481, 2026).", "The measured isotropic Poisson's ratio is 0.352, as a Voigt–Reuss–Hill average, from single-crystal elastic constants (assessed by Chen and Sundman, Acta Materialia, 2001).", "The measured Debye temperature is 56 K (quoted by Chen and Sundman, Acta Materialia, 2001).", "The measured melting point is 312 K (quoted by Naplekov and Yanovsky, arXiv:2508.06308, 2025).", "The measured heat capacity is 31.1 J/(K·mol of atoms), at 298.15 K, from a thermochemical table (quoted by the CRC Handbook of Chemistry and Physics, 2000).", "The measured standard entropy is 76.8 J/(K·mol of atoms), at 298.15 K, from a thermochemical table (quoted by the CRC Handbook of Chemistry and Physics, 2000).", "The measured linear thermal expansion is 90 × 10⁻⁶/K, at room temperature (quoted on the web site tf.uni-kiel.de).", "The measured Grüneisen parameter is 1.26, at 295 K, from piston-displacement equations of state (Anderson and Swenson, Physical Review B, 1983).", "The measured resistivity is 12.8 μΩ cm, at 293 K (quoted by Wikipedia).", "The measured Sommerfeld coefficient is about 2.43 mJ/K² per mole of formula units, from the heat capacity (quoted on the web site physics.rutgers.edu).", "The measured work function is 2.16 eV, at 300 K, by Fowler's photoelectric method, on a polycrystal (Alchagirov et al., 2006).", "The measured elastic constant C₁₁ is 3.42 GPa, at 4 to 6 K (quoted by Choudhary et al., arXiv:1804.01033, 2018).", "A measured cohesive energy includes spin–orbit coupling, which usually lowers it, and which matters only with heavier elements. Zero-point motion, which a calculated one leaves out, lowers it too, unless that has been taken out.", "Measured: Sommerfeld coefficient 2.4 mJ/(K²·mol of atoms) (bcc).", "Measured: Sommerfeld coefficient 2.41 mJ/(K²·mol of atoms) (low-temperature calorimetry).", "Measured: cohesive energy 82.2 kJ/mol (enthalpy of atomization at 298 K).", "Measured: cohesive energy 80.9 kJ/mol (enthalpy of atomisation).", "Measured: density 1.53 g/cm³ (cubic).", "Measured: density 1.53 g/cm³ (bc cubic, 293 K).", "Measured: volume 88.56 Å³/atom (90 K, diffraction).", "Measured: volume 88.37 Å³/atom (77 K, diffraction)."], "structure": {"cell": {"a": 5.744}, "sites": [["Rb", "2a", 0, 0, 0]], "relaxed_in": "r²SCAN", "before_relaxation": {"source": "a measured one from the Crystallography Open Database", "space_group": "Im-3m", "cell": {"a": 5.609}, "sites": [["Rb", "2a", 0, 0, 0]]}}, "notes_on_the_results": {"notes": ["Its volume ends 7% larger than in the measured structure from which it began, which is beyond the usual error.", "Another structure of this formula, one from the Materials Project in space group C2/m, lies 1 meV per atom above the crystal, which counts as a tie, and has nearly the same volume.", "The relaxed crystal is itself among the listed phases, and the Materials Project or the COD lists a sample in its space group.", "No moments survive from a start with parallel spins. The first, coarse run had moments, which died in the relaxation."]}, "run_times": {"relaxation_and_ground_state": ["r²SCAN single point (1 atom, 5×5×5 k-mesh, spin-polarised): 7 s on 4 vCPUs (AMD EPYC).", "r²SCAN relaxation, 3 runs (1 atom): from 9 s (2,048 k-points, 4 steps) to 12 s (10×10×10 k-mesh, spin-polarised, 5 steps) on 4 vCPUs (AMD EPYC), summing to 32 s.", "r²SCAN single point with band energies (1 atom, 8×8×8 k-mesh, bands at 96 k-points): 6 s on 4 vCPUs (AMD EPYC).", "Together these used 3.0 vCPU-minutes."]}}